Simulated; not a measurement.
{"material": "amorphous SiO₂/largely crystalline HfO₂ with an oxide layer of 75% Pa and 25% V", "family": "dipole layers between amorphous silica and largely crystalline hafnia", "design": {"dopant": "V", "codopant": "Pa", "share": 75}, "added_cations_1e14_per_cm2": {"Pa": 5.44, "V": 1.81}, "method": "Learned potentials made this structure. NEP89 quenched the two films, and PET-MAD relaxed them, and then, with every mass set to 25 u, melted the middle of the stack at 5000 K, held it at 3200 K for 4.5 ps, cooled it to 1400 K in 9 ps and then to 100 K, and relaxed it. r²SCAN at 500 eV (PAW, Γ point, dipole correction) then relaxed it for up to 12 steps, towards 0.12 eV/Å. Atoms tagged 0 stayed where the potentials put them, and those tagged 2 moved as one body. The undoped stacks' and crystalline oxides' values were calculated beforehand in the DFT code, with the same PAW files. A threshold shift is the vacuum step of a blank, which is the same stack with a layer of HfO₂, less this stack's.", "check_against_measurements": "This method missed its check: for six elements, differences between mean shifts were 0.32 V off, where 0.25 was allowed and predicting no change gives 0.44. That supports a large change's direction, and not its size. The other quantities are unchecked. No measured shift was compared for Pa. No measured shift was compared for V.", "limits": "There is no silicon channel, gate metal or fixed charge, and the layer was put at the interface by hand. The potentials have no explicit long-range electrostatics. PET-MAD's energies favour large dipoles more than r²SCAN's do, so it probably exaggerates differences between layers. The slab's free faces can set its gap. The melt's height is fixed by an assumed volume for each oxide, which the added thickness mostly repeats.", "note": "This is one small glass. Its step scatters from glass to glass by 0.6 to 1.2 V, depending on the layer, so only the mean of many is a prediction. A state's shares are as the DFT code divides it among the atoms, and another division would give other shares.", "zero_of_the_shifts": "The blank only adds HfO₂ to HfO₂, which should shift nothing, yet its vacuum step lies 0.26 ± 0.05 V from that of the stack with no layer, for an unknown cause. So the zero of these shifts is unsure by about that much, and those from the blank were mostly more negative than the measured ones.", "threshold_shift_of_all_cells_V": {"mean": -0.267, "standard_error": 0.06, "cells": 127, "mean_from_the_stack_with_no_layer": -0.001}, "r2SCAN": {"vacuum_step_hafnia_less_silica_eV": -1.321, "slab_gap_eV": 1.406, "highest_filled_state_shares": {"O": 0.94, "Si": 0.0, "Hf": 0.05, "Pa": 0.0, "V": 0.0}, "lowest_empty_state_shares": {"O": 0.25, "Si": 0.0, "Hf": 0.03, "Pa": 0.02, "V": 0.69}, "threshold_shift_V": -0.228, "largest_force_left_eV_per_angstrom": 0.656, "dopants": {"Pa": {"effective_coordination_number": 5.71, "oxygen_bond_angstrom": 2.194, "share_of_its_oxygens_on_Si": 0.39, "share_of_its_oxygens_on_Hf": 0.36}, "V": {"effective_coordination_number": 4.36, "oxygen_bond_angstrom": 1.771, "share_of_its_oxygens_on_Si": 0.0, "share_of_its_oxygens_on_Hf": 0.78}}, "Si_O_Si_bridges": 43, "oxygens_on_one_Si": 10, "O_O_bonds": 0}, "structure_from_the_learned_potentials": {"cell_angstrom": [10.5, 10.5, 30.0], "elements": "O O Si O O O O O O O Si O O O Si Si O O Si Si O O Si Si O O Si O Si Si O Si Si Si Si Si O Si Si O Si O Si O O O O O Si O O O O O O Si O O O O O O O Si O O Si O O O O O Hf O O Hf O O O O O Hf Hf Hf O Hf O O O O Hf O O O Hf O O Hf Hf O O O O O O O Hf O O O Hf Hf Hf O O O O O O O O Hf O O O Hf Hf Hf O Hf O Hf O O Hf O O O O Hf Hf Hf O O Pa O O Pa V O O O O O O O O O O O O O V O Pa Pa O Pa Pa O O O", "tags": "0101110100101101000010010111110001110000000001010000111101111101111110002112122122111122222122111122112112122111211221212211211212222112112212211111111111111111111111111111", "positions_angstrom": [[8.918, 8.432, 8.452], [2.996, 0.378, 11.996], [9.775, 1.052, 7.218], [7.892, 10.18, 10.235], [9.685, 8.276, 10.98], [5.616, 0.541, 11.258], [4.837, 8.443, 8.05], [9.935, 9.242, 13.446], [6.283, 1.078, 8.666], [0.777, 1.049, 6.631], [6.336, 6.522, 11.05], [5.702, 6.305, 5.622], [0.958, 10.24, 10.374], [5.009, 6.624, 10.07], [7.134, 6.383, 6.494], [2.281, 9.746, 11.105], [3.78, 4.45, 5.367], [2.109, 9.531, 5.506], [1.842, 8.138, 6.348], [5.511, 2.351, 8.02], [8.507, 0.332, 17.008], [2.535, 3.349, 7.32], [4.111, 5.93, 6.018], [8.019, 3.881, 10.537], [6.579, 3.515, 7.798], [8.832, 6.606, 17.633], [0.494, 1.221, 10.005], [2.953, 5.932, 12.112], [10.481, 8.176, 12.356], [8.451, 8.662, 9.991], [4.159, 5.885, 7.641], [8.142, 3.76, 7.52], [2.794, 3.078, 8.89], [10.362, 3.198, 12.306], [2.706, 4.404, 11.646], [0.051, 9.255, 14.967], [8.94, 2.442, 6.919], [2.239, 0.499, 6.204], [9.228, 8.556, 6.862], [8.087, 7.658, 6.092], [5.133, 6.892, 8.485], [8.111, 5.044, 6.494], [3.501, 2.99, 6.056], [4.367, 2.756, 9.089], [4.866, 2.257, 6.546], [10.415, 1.894, 11.332], [2.849, 6.98, 5.699], [3.843, 3.527, 12.438], [3.508, 9.333, 8.38], [3.264, 0.193, 7.486], [6.653, 6.576, 8.036], [2.259, 8.384, 7.916], [7.315, 7.63, 10.403], [1.516, 8.564, 14.973], [1.258, 3.974, 12.216], [4.567, 0.26, 12.479], [0.204, 7.961, 6.404], [2.641, 4.268, 10.015], [7.437, 2.351, 10.629], [6.108, 6.908, 12.586], [4.663, 9.234, 13.017], [10.131, 2.85, 13.869], [8.663, 4.085, 9.03], [6.814, 0.898, 10.227], [3.403, 9.416, 9.981], [6.903, 5.004, 10.839], [4.321, 2.936, 13.886], [1.776, 1.955, 9.382], [9.648, 8.415, 16.042], [9.102, 10.183, 6.609], [2.8, 1.732, 5.274], [9.939, 0.973, 8.838], [10.34, 7.971, 24.3], [4.984, 10.336, 21.074], [8.499, 10.27, 21.06], [6.84, 2.723, 24.302], [1.39, 5.022, 20.983], [1.593, 4.016, 24.674], [3.34, 1.248, 22.913], [9.964, 7.101, 19.983], [10.338, 9.222, 22.716], [3.34, 2.722, 24.3], [3.331, 9.106, 20.467], [0.209, 9.037, 20.563], [9.904, 4.64, 19.055], [8.38, 8.644, 17.764], [8.59, 1.577, 24.726], [3.34, 6.498, 22.914], [6.841, 6.498, 22.914], [8.589, 9.266, 24.674], [8.59, 5.385, 23.202], [5.279, 5.124, 21.095], [10.341, 6.5, 22.91], [1.589, 1.575, 24.724], [1.96, 1.496, 18.918], [7.121, 9.967, 14.41], [1.72, 5.585, 14.995], [10.443, 3.409, 20.664], [3.34, 7.972, 24.301], [5.09, 1.576, 24.726], [0.148, 6.801, 13.197], [5.603, 3.608, 14.631], [10.34, 1.249, 22.914], [4.384, 6.578, 14.752], [5.107, 7.789, 21.063], [5.091, 6.826, 24.726], [5.393, 6.531, 19.566], [6.839, 9.221, 22.718], [10.339, 3.973, 22.72], [3.48, 5.765, 19.54], [6.608, 9.216, 20.682], [8.481, 1.012, 19.303], [6.842, 7.97, 24.301], [3.421, 0.122, 18.728], [9.662, 9.708, 18.921], [5.086, 4.016, 24.675], [8.587, 4.018, 24.676], [5.058, 2.73, 20.425], [6.84, 1.248, 22.914], [4.379, 9.071, 15.769], [8.592, 6.825, 24.726], [5.09, 0.135, 23.201], [8.533, 2.517, 20.814], [1.649, 10.434, 20.915], [3.34, 3.972, 22.716], [3.461, 3.91, 20.546], [6.794, 3.642, 20.506], [1.589, 0.136, 23.199], [1.655, 8.519, 19.058], [5.09, 5.386, 23.202], [5.089, 9.266, 24.674], [8.589, 0.137, 23.201], [6.84, 3.971, 22.718], [7.334, 7.664, 19.468], [4.917, 9.746, 17.492], [1.588, 9.266, 24.672], [1.803, 7.766, 21.247], [6.85, 10.215, 18.929], [3.34, 9.22, 22.717], [10.34, 2.722, 24.302], [1.57, 6.542, 19.554], [1.589, 5.386, 23.202], [1.589, 6.825, 24.726], [4.517, 8.229, 18.729], [6.336, 3.482, 16.639], [1.791, 2.552, 20.707], [5.768, 1.033, 16.576], [10.101, 2.211, 15.919], [7.222, 0.475, 15.773], [8.469, 5.214, 21.05], [6.957, 5.156, 19.049], [6.695, 8.838, 16.72], [0.112, 0.324, 15.308], [7.276, 2.568, 18.532], [7.799, 1.982, 15.26], [8.113, 4.435, 16.036], [1.609, 5.829, 17.663], [1.627, 8.522, 12.004], [10.376, 1.859, 19.137], [3.14, 3.094, 15.023], [2.982, 3.211, 18.614], [7.863, 6.801, 14.784], [8.791, 5.882, 19.409], [4.76, 4.67, 17.132], [2.532, 7.085, 13.817], [5.852, 8.048, 14.453], [9.146, 4.082, 11.69], [9.48, 5.995, 15.489], [2.503, 4.328, 16.632], [0.089, 4.206, 16.31], [1.447, 2.017, 16.98], [4.741, 1.381, 13.631]]}, "structure_after_r2SCAN": {"cell_angstrom": [10.5, 10.5, 30.0], "elements": "O O Si O O O O O O O Si O O O Si Si O O Si Si O O Si Si O O Si O Si Si O Si Si Si Si Si O Si Si O Si O Si O O O O O Si O O O O O O Si O O O O O O O Si O O Si O O O O O Hf O O Hf O O O O O Hf Hf Hf O Hf O O O O Hf O O O Hf O O Hf Hf O O O O O O O Hf O O O Hf Hf Hf O O O O O O O O Hf O O O Hf Hf Hf O Hf O Hf O O Hf O O O O Hf Hf Hf O O Pa O O Pa V O O O O O O O O O O O O O V O Pa Pa O Pa Pa O O O", "tags": "0101110100101101000010010111110001110000000001010000111101111101111110002112122122111122222122111122112112122111211221212211211212222112112212211111111111111111111111111111", "positions_angstrom": [[8.918, 8.432, 8.452], [2.964, 0.359, 11.989], [9.775, 1.052, 7.218], [7.898, 10.143, 10.253], [9.684, 8.248, 11.055], [5.586, 0.519, 11.171], [4.837, 8.443, 8.05], [10.158, 9.468, 13.353], [6.283, 1.078, 8.666], [0.777, 1.049, 6.631], [6.385, 6.484, 10.962], [5.702, 6.305, 5.622], [0.929, 10.182, 10.355], [5.013, 6.621, 10.066], [7.134, 6.383, 6.494], [2.272, 9.733, 11.071], [3.78, 4.45, 5.367], [2.109, 9.531, 5.506], [1.842, 8.138, 6.348], [5.511, 2.351, 8.02], [8.553, 0.604, 16.661], [2.535, 3.349, 7.32], [4.111, 5.93, 6.018], [8.011, 3.85, 10.514], [6.579, 3.515, 7.798], [8.746, 6.797, 17.309], [0.58, 1.18, 9.912], [2.983, 6.023, 12.132], [10.557, 8.218, 12.398], [8.498, 8.643, 9.999], [4.159, 5.885, 7.641], [8.142, 3.76, 7.52], [2.794, 3.078, 8.89], [10.393, 3.22, 12.156], [2.672, 4.507, 11.643], [0.294, 9.489, 14.873], [8.94, 2.442, 6.919], [2.239, 0.499, 6.204], [9.228, 8.556, 6.862], [8.087, 7.658, 6.092], [5.133, 6.892, 8.485], [8.111, 5.044, 6.494], [3.501, 2.99, 6.056], [4.367, 2.756, 9.089], [4.866, 2.257, 6.546], [10.536, 2.002, 11.135], [2.849, 6.98, 5.699], [3.832, 3.554, 12.304], [3.508, 9.333, 8.38], [3.264, 0.193, 7.486], [6.653, 6.576, 8.036], [2.259, 8.384, 7.916], [7.387, 7.551, 10.307], [1.729, 8.748, 14.794], [1.231, 4.107, 12.283], [4.559, 0.242, 12.392], [0.204, 7.961, 6.404], [2.54, 4.25, 10.018], [7.468, 2.314, 10.637], [6.238, 6.966, 12.476], [4.678, 9.175, 12.855], [10.039, 2.512, 13.565], [8.663, 4.085, 9.03], [6.834, 0.875, 10.205], [3.409, 9.405, 9.977], [6.861, 4.941, 10.806], [4.384, 2.97, 13.719], [1.909, 1.814, 9.302], [9.828, 8.608, 15.877], [9.102, 10.183, 6.609], [2.8, 1.732, 5.274], [9.939, 0.973, 8.838], [10.242, 8.183, 23.864], [4.893, 10.51, 20.615], [8.339, 10.484, 20.659], [6.741, 2.935, 23.866], [1.329, 5.212, 20.502], [1.494, 4.228, 24.238], [3.241, 1.46, 22.477], [9.905, 7.255, 19.553], [10.24, 9.434, 22.28], [3.241, 2.934, 23.864], [3.276, 9.255, 20.018], [0.177, 9.135, 20.191], [9.68, 4.718, 18.678], [8.413, 8.845, 17.449], [8.492, 1.789, 24.29], [3.241, 6.711, 22.478], [6.742, 6.71, 22.478], [8.49, 9.478, 24.238], [8.492, 5.598, 22.766], [5.135, 5.345, 20.619], [10.242, 6.712, 22.474], [1.49, 1.787, 24.288], [1.879, 1.629, 18.65], [7.218, 10.22, 14.005], [2.444, 5.986, 14.984], [10.357, 3.574, 20.284], [3.242, 8.184, 23.865], [4.991, 1.788, 24.29], [0.102, 6.917, 13.37], [5.7, 3.704, 14.352], [10.241, 1.461, 22.478], [4.898, 6.803, 14.632], [4.963, 7.944, 20.606], [4.992, 7.038, 24.29], [5.301, 6.708, 19.083], [6.74, 9.433, 22.282], [10.24, 4.185, 22.284], [3.363, 5.891, 18.852], [6.501, 9.38, 20.25], [8.405, 1.2, 18.97], [6.743, 8.183, 23.865], [3.338, 0.285, 18.266], [9.637, 9.89, 18.6], [4.987, 4.229, 24.239], [8.488, 4.23, 24.24], [4.98, 2.903, 20.168], [6.742, 1.461, 22.478], [4.466, 9.204, 15.416], [8.494, 7.037, 24.29], [4.991, 0.348, 22.765], [8.434, 2.729, 20.454], [1.578, 10.61, 20.439], [3.241, 4.184, 22.28], [3.383, 4.104, 20.141], [6.69, 3.824, 20.116], [1.49, 0.348, 22.763], [1.653, 8.641, 18.583], [4.991, 5.598, 22.766], [4.991, 9.478, 24.238], [8.49, 0.349, 22.765], [6.741, 4.183, 22.282], [7.25, 7.818, 19.077], [4.879, 10.007, 17.084], [1.489, 9.478, 24.236], [1.732, 7.927, 20.793], [6.826, 10.365, 18.499], [3.242, 9.432, 22.281], [10.242, 2.934, 23.866], [1.478, 6.695, 19.014], [1.49, 5.598, 22.766], [1.49, 7.038, 24.29], [4.544, 8.442, 18.282], [6.508, 3.718, 16.319], [1.721, 2.736, 20.376], [5.798, 1.274, 16.206], [10.03, 2.424, 15.622], [7.244, 0.669, 15.435], [8.309, 5.463, 20.654], [6.868, 5.313, 18.575], [6.818, 9.161, 16.272], [0.385, 0.516, 15.333], [7.148, 2.727, 18.218], [7.791, 2.193, 14.924], [8.614, 4.335, 16.031], [1.015, 5.873, 17.21], [1.694, 8.462, 11.954], [10.295, 1.995, 18.854], [3.256, 3.127, 14.889], [3.029, 3.262, 18.319], [8.053, 6.773, 14.71], [8.669, 6.042, 19.012], [4.823, 4.687, 16.82], [3.058, 7.444, 13.749], [6.315, 8.184, 14.242], [9.16, 4.12, 11.628], [9.854, 6.159, 15.424], [2.552, 4.406, 16.413], [0.515, 4.312, 15.161], [1.296, 2.486, 16.834], [4.776, 1.4, 13.497]]}, "run_times": ["melt and quench of 2 cells with the learned potential PET-MAD, 64 runs (172 atoms): 1,989 to 6,439 s each on 4 vCPUs (AMD EPYC, Intel Xeon).", "r²SCAN relaxation, 128 runs (172 atoms): 423 to 2,079 s each on 16 vCPUs (AMD EPYC, Intel Xeon).", "HSE06 single point, 4 runs (172 atoms): 623 to 1,666 s each on 16 vCPUs (AMD EPYC, Intel Xeon)."]}